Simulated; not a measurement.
{"formula": "SrNi2F8", "space_group": "C2", "property": "phonon spectrum", "method": {"name": "harmonic phonons by finite displacements in r²SCAN+U", "program": "The DFT code for the forces and phonopy 4.13 for the dynamical matrices, with our own scripts for the force constants, their interpolation and the sums", "known_error": "In our tests of r²SCAN on magnetic insulators, mostly with a U, the highest optical frequency at Γ, without any longitudinal shift, was typically 1% from the measured one and at worst 35% (17 crystals), and the entropy, which lacks the spins' part, up to 22% too low (4). Those tests had phonopy's usual interpolation, and not this one, which hasn't been tested against measurement. It's least sure for the softest sound waves, which it can make too stiff or too soft, and so for the displacements, above all in layers, chains or molecules."}, "notes": ["The force constants are from frozen waves at 6 distinct wavevectors, on a superlattice that is at least 9 Å across.", "The LO–TO splitting is from Born charges and ε∞ found by perturbation theory with PBEsol+U, on the crystal as relaxed in PBEsol+U, with a U of 6.2 eV on Ni, so the longitudinal modes and the highest frequency are less sure than the rest.", "The optical frequencies at Γ are without the shift of the longitudinal modes.", "On a superlattice under 10 Å across the displacements may be off by 5% or more, since it has few of the long waves on which they rest.", "The sums over the modes are given whether or not the crystal survives to each temperature, and leave out anharmonicity, thermal expansion and the spins' part.", "An instability between the calculated wavevectors could be missed, as could a weak one to a uniform strain.", "The Debye temperature is that of a Debye spectrum with the same mean frequency, and can lie far from the usual one, which rests on the sound waves.", "Wavevectors q are in the reciprocal axes of the conventional cell.", "The remaining notes are on the crystal's structure and ground state.", "In our tests on five chlorides and bromides, the gap in r²SCAN with a U was up to 1.5 eV too narrow. We have tested no fluoride, whose gap may be several eV too narrow.", "r²SCAN+U can choose the wrong magnetic order, or give one to a crystal that really has none."], "caution": "The crystal's structure or ground state is in some doubt; see the notes after the results.", "values": {"has_imaginary_modes": false, "highest_frequency_cm-1": 705, "optical_frequencies_at_gamma_cm-1": [93, 108, 111, 138, 147, 158, 177, 185, 204, 207, 221, 240, 254, 280, 296, 311, 318, 319, 323, 329, 369, 386, 391, 489, 551, 551, 552, 553, 649, 651], "highest_longitudinal_frequency_at_gamma_cm-1": 692, "frequencies_at_zone_boundary_cm-1": {"q = (1, 0, 0)": [45, 64, 69, 81, 97, 112, 140, 161, 165, 166, 183, 201, 209, 226, 242, 260, 289, 303, 310, 314, 321, 322, 334, 362, 385, 394, 496, 541, 552, 554, 555, 644, 705], "q = (1, 0, 1/2)": [48, 69, 89, 106, 118, 120, 140, 147, 156, 166, 167, 186, 222, 232, 234, 269, 280, 297, 299, 320, 321, 345, 359, 363, 367, 440, 445, 526, 530, 587, 589, 666, 676], "q = (1/2, 1/2, 0)": [59, 81, 92, 112, 127, 131, 133, 153, 164, 166, 171, 200, 214, 222, 228, 255, 258, 288, 292, 320, 322, 356, 359, 372, 377, 447, 448, 526, 533, 582, 585, 651, 669], "q = (0, 0, 1/2)": [72, 80, 101, 118, 120, 125, 127, 139, 149, 159, 159, 178, 221, 232, 236, 266, 277, 300, 303, 321, 321, 347, 357, 362, 366, 446, 448, 530, 545, 590, 594, 652, 652], "q = (1/2, 1/2, 1/2)": [81, 85, 106, 111, 118, 122, 131, 144, 152, 173, 177, 193, 197, 234, 238, 258, 261, 292, 297, 318, 321, 326, 336, 396, 402, 461, 472, 540, 549, 555, 559, 646, 669]}, "dispersion_cm-1": {"(ζ, 0, 0)": {"ζ = 0": [0, 0, 0, 93, 108, 112, 146, 158, 161, 185, 189, 207, 214, 221, 241, 254, 284, 297, 311, 319, 319, 323, 330, 369, 386, 391, 490, 551, 552, 552, 554, 651, 692], "ζ = 1/2*": [29, 37, 69, 83, 97, 110, 142, 157, 164, 179, 186, 206, 209, 224, 241, 257, 287, 300, 310, 317, 320, 323, 332, 366, 385, 393, 493, 546, 552, 553, 555, 648, 699], "ζ = 1": [45, 64, 69, 81, 97, 112, 140, 161, 165, 166, 183, 201, 209, 226, 242, 260, 289, 303, 310, 314, 321, 322, 334, 362, 385, 394, 496, 541, 552, 554, 555, 644, 705]}, "(0, ζ, 0)": {"ζ = 0": [0, 0, 0, 97, 111, 130, 138, 147, 158, 177, 185, 204, 207, 221, 240, 257, 280, 296, 318, 319, 321, 329, 338, 372, 391, 403, 489, 551, 551, 553, 583, 649, 658], "ζ = 1/2*": [63, 83, 85, 120, 122, 132, 132, 151, 165, 167, 171, 199, 214, 224, 227, 256, 257, 288, 293, 316, 326, 354, 359, 371, 379, 443, 452, 525, 536, 580, 587, 649, 670], "ζ = 1": [45, 64, 69, 81, 97, 112, 140, 161, 165, 166, 183, 201, 209, 226, 242, 260, 289, 303, 310, 314, 321, 322, 334, 362, 385, 394, 496, 541, 552, 554, 555, 644, 705]}, "(0, 0, ζ)": {"ζ = 0": [0, 0, 0, 93, 108, 129, 140, 150, 158, 177, 185, 206, 207, 221, 240, 254, 280, 297, 311, 319, 323, 323, 346, 369, 386, 393, 490, 551, 552, 553, 603, 651, 653], "ζ = 1/4*": [49, 51, 69, 102, 116, 124, 136, 141, 154, 168, 178, 193, 215, 224, 243, 254, 283, 295, 309, 317, 323, 335, 347, 372, 378, 406, 480, 536, 548, 574, 600, 651, 652], "ζ = 1/2": [72, 80, 101, 118, 120, 125, 127, 139, 149, 159, 159, 178, 221, 232, 236, 266, 277, 300, 303, 321, 321, 347, 357, 362, 366, 446, 448, 530, 545, 590, 594, 652, 652]}}, "density_of_states": {"bin_width_cm-1": 40, "percent_of_modes": [0, 5, 9, 11, 10, 7, 7, 10, 9, 7, 2, 3, 1, 7, 5, 0, 5, 1]}, "mean_frequency_cm-1": 299, "mean_frequency_by_element_cm-1": {"Sr": 116, "Ni": 323, "F": 316}, "debye_temperature_of_the_mean_frequency_K": 574, "widest_gap_cm-1": 39, "branch_groups": [{"branches": 27, "range_cm-1": [0, 496], "kinetic_energy_percent": {"F": 72, "Ni": 17, "Sr": 11}}, {"branches": 4, "range_cm-1": [523, 605], "kinetic_energy_percent": {"F": 83, "Ni": 17}}, {"branches": 2, "range_cm-1": [644, 705], "kinetic_energy_percent": {"F": 59, "Ni": 41}}], "zero_point_energy_meV_per_atom": 55.6, "vibrational_free_energy_meV_per_atom": {"50 K": 55, "100 K": 53, "200 K": 42, "298 K": 22, "600 K": -77, "1000 K": -264}, "vibrational_entropy_J_per_K_mol_atoms": {"50 K": 1.7, "100 K": 6.2, "200 K": 15.5, "298 K": 23.1, "600 K": 38.7, "1000 K": 51.0}, "isochoric_heat_capacity_J_per_K_mol_atoms": {"50 K": 3.8, "100 K": 9.7, "200 K": 17.1, "298 K": 20.5, "600 K": 23.6, "1000 K": 24.4}, "isochoric_specific_heat_at_298_K_J_per_g_K": 0.63, "mean_on_site_force_constant_N_per_m": {"Sr": 84, "Ni": 495, "F": 141}, "rms_displacement_along_one_axis_at_298_K_Å": {"Sr": 0.103, "Ni": 0.08, "F": 0.112}, "rms_displacement_along_one_axis_at_0_K_Å": {"Sr": 0.044, "Ni": 0.038, "F": 0.063}, "rms_displacement_by_axis_at_298_K_Å": {"Sr": {"a": 0.087, "b": 0.11, "c": 0.109}, "Ni": {"a": 0.083, "b": 0.08, "c": 0.075}, "F": {"a": 0.111, "b": 0.116, "c": 0.108}}}, "structure": {"cell": {"a": 11.849, "b": 4.778, "c": 5.237, "beta": 108.34}, "sites": [["Sr", "2a", 0, 0, 0], ["Ni", "4c", 0.2487, 0.0793, 0.7465], ["F", "4c", 0.1036, 0.4534, 0.1966], ["F", "4c", 0.1036, 0.2079, 0.699], ["F", "4c", 0.1931, 0.7608, 0.9262], ["F", "4c", 0.1936, 0.9133, 0.4111]], "relaxed_in": "r²SCAN+U (U = 2.4 eV on Ni)", "starting_structure": "a calculated one from the Open Quantum Materials Database"}, "ground_state": {"method": "r²SCAN+U", "program": "dft", "energy_above_hull_meV_per_atom": 38, "magnetic_order": "ferromagnetic", "kind_of_order_is_decided_in_this_method": false}, "notes_on_the_results": {"notes": ["For the interpolation, each force constant, apart from the dipoles' part, which is summed by Ewald's method, is shared among its pair's periodic images, with weights that fall as the seventh power of their distance, and the shares are then adjusted to meet Born and Huang's conditions of rotational invariance and zero stress. That leaves the modes at the superlattice's own wavevectors as they were calculated.", "The zone's boundary is listed only where a wave doubles the cell. The softest mode there has 56% of its kinetic energy on F and 42% on Ni, and moves the atoms mostly along b. F moves furthest.", "The forces are those of its calculated ferromagnetic order at 0 K.", "The dispersion's lines are in the reciprocal axes of the conventional cell, and run from Γ up to the wave that doubles the primitive cell. A point with * is interpolated, which is least sure for the lowest branches, and can make a real mode imaginary, or an imaginary one real. At ζ = 0 the longitudinal modes have their shift for that direction. On a superlattice under 10 Å across, a low mode with * can be off by half or more, as one was in our test of HfVGe.", "The remaining notes are on the crystal's structure and ground state.", "The magnetic order is undecided, since the lowest states are too close to rank with confidence.", "The gap depends on the order: in r²SCAN+U and on the same k-points, another state, with opposed spins and no net moment, has a gap that is 0.15 eV wider."]}, "run_times": {"this_property": ["r²SCAN+U single point, 152 runs (spin-polarised): from 12 s (11 atoms, 192 k-points) to 2.5 min (22 atoms, 96 k-points) on 16 vCPUs, summing to 1.7 h.", "PBEsol+U single point, 5 runs (11 atoms, spin-polarised): from 14 s (36 k-points, light settings) to 75 s (288 k-points) on 4 vCPUs (Intel Xeon), summing to 2.5 min.", "PBEsol+U search for the lowest filling of the orbitals, 2 runs (11 atoms, 16 k-points, spin-polarised, light settings): 12 to 34 s each on 4 vCPUs (Intel Xeon).", "PBEsol+U relaxation (11 atoms, 64 k-points, spin-polarised, 7 steps): 34 s on 4 vCPUs (Intel Xeon).", "PBEsol+U single point with band energies, 2 runs (11 atoms, 288 k-points, spin-polarised): 14 s (bands at 22 k-points) and 32 s (bands at 112 k-points) on 16 vCPUs (Intel Xeon).", "PBEsol+U DFPT permittivity and Born charges with their ground state (11 atoms, 200 k-points, further k-points of its own for the field's response, spin-polarised): 2.1 min on 16 vCPUs (Intel Xeon).", "phonopy, phonon spectrum and thermal properties from given force constants (11 atoms): 8 s on 4 vCPUs (AMD EPYC).", "phonopy, phonon spectrum and thermal properties from given force constants (11 atoms): 31 s on 1 vCPU (Intel Xeon).", "phonopy, phonon density of states from given force constants (11 atoms): 13 s on 1 vCPU (Intel Xeon).", "phonopy, phonon dispersion from given force constants (11 atoms): 1 s on 1 vCPU (Intel Xeon).", "Together these used 28 vCPU-hours."]}}